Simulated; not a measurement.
{"material": "ZrSSe on WSi₂N₄", "family": "stacked monolayers of unlike semiconductors", "design": {"first": "WSi2N4", "second": "ZrSSe"}, "what": "The band offsets of one monolayer on another. The barrier for an electron is the second sheet's conduction edge less the first's, and for a hole the first's valence edge less the second's. Where a sheet's two faces are of different elements, the one named last faces the other sheet. A polar sheet's free structure may be given either way up. No sheet's stability was tested. Structures are Cartesian, in Å.", "method": "Each free sheet is relaxed in r²SCAN+rVV10 within its structure type, after a rough relaxation in PBEsol. Its band edges against the vacuum are HSE06's, with r²SCAN's shift by spin–orbit coupling. A slightly strained common cell, relaxed in r²SCAN+rVV10, adds the dipole that joining makes. It stands for a twisted or incommensurate stack, on which the spacing and binding depend. The sheets' mixing of states and screening of each other are left out, as are excitons, and an alloy is one ordered cell. All is in VASP, without spin polarisation.", "check_against_measurements": {"summary": "No barrier for electrons was scored against a measurement in this family. Five between dichalcogenides of Mo, W or Pt were missed by 0.07 eV on average (Baranowski 2017, Li 2021, Catanzaro 2023, Zhao 2024, Zhang 2025). The one that was found for another sheet, from MoS₂ into BN, is converted from two measurements for holes that disagree (Xing 2020, Huberich 2026), and the calculation is 1.3 eV under their mean. The barrier for holes failed its check, mostly through doubtful measurements that it missed by up to 2.8 eV, as from WSe₂ into SnS₂ (Zribi 2019). It was 0.4 to 0.5 eV too small into BN from three dichalcogenides (Ulstrup 2019, Sushko 2020, Magorrian 2022), and 0.4 too large from MoSe₂ into PbI₂ (Xiao 2020). From WS₂ into GaS it is 0.97 eV, against 0.58 for stoichiometric GaS and 0.92 for a sulphur-poor film (Lu 2021). The least change below is a guess from those misses. No binding energy was checked.", "properties": {"barrier for electrons": {"bar": "unchecked", "least_change_taken_as_resolved": "0.6 eV"}}, "failed": {"barrier for holes": "an error in a change of 1.12 eV, against a bar of 0.35 and 1.07 for predicting no change, mostly through three doubtful measurements among nine"}}, "first": {"name": "WSi2N4", "formula": "WSi2N4", "structure_type": "seven planes, like MoSi₂N₄", "edges_against_the_facing_vacuum_eV": {"r2SCAN": {"valence": -5.199, "conduction": -2.913}, "HSE06": {"valence": -5.583, "conduction": -2.824}, "HSE06_with_spin_orbit_shift": {"valence": -5.598, "conduction": -2.868}}, "edges_in_this_cell's_zone": ["Γ", "K"], "gap_eV": 2.73, "least_direct_gap_eV": 2.76, "vacuum_rise_from_far_to_facing_side_eV": 0.0, "before_relaxing": {"symbols": ["N", "Si", "N", "W", "N", "Si", "N"], "cell": [[2.9484, 0.0, 0.0], [-1.4742, 2.553389, 0.0], [0.0, 0.0, 21.318539]], "positions": [[1.4742, 0.85113, 7.0], [0.0, 1.70226, 7.643982], [0.0, 1.70226, 9.463982], [0.0, 0.0, 10.659269], [0.0, 1.70226, 11.854557], [0.0, 1.70226, 13.674557], [1.4742, 0.85113, 14.318539]]}, "relaxed": {"symbols": ["N", "Si", "N", "W", "N", "Si", "N"], "cell": [[2.895136, 0.0, 0.0], [-1.447568, 2.507261, 0.0], [0.0, 0.0, 20.969224]], "positions": [[1.447568, 0.835754, 7.0], [0.0, 1.671507, 7.492922], [0.0, 1.671507, 9.227917], [0.0, -0.0, 10.484612], [0.0, 1.671507, 11.741307], [0.0, 1.671507, 13.476302], [1.447568, 0.835754, 13.969224]]}}, "second": {"name": "ZrSSe", "formula": "ZrSeS", "structure_type": "octahedra, like CdI₂", "edges_against_the_facing_vacuum_eV": {"r2SCAN": {"valence": -6.253, "conduction": -5.174}, "HSE06": {"valence": -6.505, "conduction": -5.016}, "HSE06_with_spin_orbit_shift": {"valence": -6.389, "conduction": -5.012}}, "edges_in_this_cell's_zone": ["Γ", "M"], "gap_eV": 1.376, "least_direct_gap_eV": 1.981, "vacuum_rise_from_far_to_facing_side_eV": 0.084, "before_relaxing": {"symbols": ["S", "Zr", "Se"], "cell": [[3.6751, 0.0, 0.0], [-1.83755, 3.18273, 0.0], [0.0, 0.0, 17.151943]], "positions": [[-0.0, 2.12182, 7.0], [0.0, 0.0, 8.450097], [1.83755, 1.06091, 10.151943]]}, "relaxed": {"symbols": ["S", "Zr", "Se"], "cell": [[3.73564, 0.0, 0.0], [-1.86782, 3.235159, 0.0], [0.0, 0.0, 17.006284]], "positions": [[-0.0, 2.156773, 7.0], [-0.0, 0.0, 8.38677], [1.86782, 1.078386, 10.006284]]}}, "alignment": "type II, with electrons in ZrSSe and holes in WSi₂N₄, 0.73 eV apart", "barriers_from_first_into_second_eV": {"electron": -2.005, "hole": 0.651}, "stack": {"principal_strains": [[-0.0122, -0.0122], [0.0127, 0.0127]], "spacing_A": 3.378, "rigid_binding_meV_per_A2": 16.71, "rise_of_second_sheet_by_the_dipole_eV": 0.14, "before_relaxing": {"symbols": ["N", "Si", "N", "W", "N", "Si", "N", "N", "Si", "N", "W", "N", "Si", "N", "N", "Si", "N", "W", "N", "Si", "N", "N", "Si", "N", "W", "N", "Si", "N", "N", "Si", "N", "W", "N", "Si", "N", "N", "Si", "N", "W", "N", "Si", "N", "N", "Si", "N", "W", "N", "Si", "N", "S", "Zr", "Se", "S", "Zr", "Se", "S", "Zr", "Se", "S", "Zr", "Se"], "cell": [[7.566132, 0.0, 0.0], [3.783066, 6.552463, 0.0], [0.0, 0.0, 27.107508]], "positions": [[8.106569, 5.928418, 7.0], [7.566132, 4.368308, 7.492922], [7.566132, 4.368308, 9.227917], [9.187445, 4.68033, 10.484612], [7.566132, 4.368308, 11.741307], [7.566132, 4.368308, 13.476302], [8.106569, 5.928418, 13.969224], [5.944817, 4.056286, 7.0], [5.40438, 2.496176, 7.492922], [5.40438, 2.496176, 9.227917], [7.025694, 2.808198, 10.484612], [5.40438, 2.496176, 11.741307], [5.40438, 2.496176, 13.476302], [5.944817, 4.056286, 13.969224], [3.783065, 2.184154, 7.0], [3.242628, 0.624044, 7.492922], [3.242628, 0.624044, 9.227917], [4.863942, 0.936066, 10.484612], [3.242628, 0.624044, 11.741307], [3.242628, 0.624044, 13.476302], [3.783065, 2.184154, 13.969224], [1.621314, 0.312022, 7.0], [4.863942, 5.304375, 7.492922], [4.863942, 5.304375, 9.227917], [6.485256, 5.616397, 10.484612], [4.863942, 5.304375, 11.741307], [4.863942, 5.304375, 13.476302], [1.621314, 0.312022, 13.969224], [3.242627, 4.992352, 7.0], [2.70219, 3.432242, 7.492922], [2.70219, 3.432242, 9.227917], [4.323504, 3.744264, 10.484612], [2.70219, 3.432242, 11.741307], [2.70219, 3.432242, 13.476302], [3.242627, 4.992352, 13.969224], [8.647007, 3.12022, 7.0], [8.10657, 1.56011, 7.492922], [8.10657, 1.56011, 9.227917], [2.161752, 1.872132, 10.484612], [8.10657, 1.56011, 11.741307], [8.10657, 1.56011, 13.476302], [8.647007, 3.12022, 13.969224], [6.485255, 1.248088, 7.0], [9.727884, 6.240441, 7.492922], [9.727884, 6.240441, 9.227917], [0.0, 0.0, 10.484612], [9.727884, 6.240441, 11.741307], [9.727884, 6.240441, 13.476302], [6.485255, 1.248088, 13.969224], [4.093066, 2.354154, 20.107508], [2.201533, 3.446231, 18.720738], [2.201533, 1.262077, 17.101224], [7.876132, 2.354154, 20.107508], [5.984599, 3.446231, 18.720738], [5.984598, 1.262077, 17.101224], [5.984599, 5.630385, 20.107508], [0.31, 0.17, 18.720738], [4.093065, 4.538309, 17.101224], [9.767665, 5.630385, 20.107508], [4.093066, 0.17, 18.720738], [7.876131, 4.538309, 17.101224]]}, "relaxed": {"symbols": ["N", "Si", "N", "W", "N", "Si", "N", "N", "Si", "N", "W", "N", "Si", "N", "N", "Si", "N", "W", "N", "Si", "N", "N", "Si", "N", "W", "N", "Si", "N", "N", "Si", "N", "W", "N", "Si", "N", "N", "Si", "N", "W", "N", "Si", "N", "N", "Si", "N", "W", "N", "Si", "N", "S", "Zr", "Se", "S", "Zr", "Se", "S", "Zr", "Se", "S", "Zr", "Se"], "cell": [[7.566132, 0.0, 0.0], [3.783066, 6.552463, 0.0], [0.0, 0.0, 27.341878]], "positions": [[8.106951, 5.928201, 7.000343], [7.566199, 4.368261, 7.506247], [7.566183, 4.368332, 9.237017], [9.187159, 4.680295, 10.503333], [7.566463, 4.368269, 11.771117], [7.566607, 4.368463, 13.503663], [8.107622, 5.930334, 14.006165], [5.944874, 4.056637, 7.000341], [5.404536, 2.496889, 7.506259], [5.404759, 2.496923, 9.237168], [7.026213, 2.808505, 10.503514], [5.404286, 2.497202, 11.769527], [5.405121, 2.49731, 13.500771], [5.944678, 4.056332, 14.008772], [3.783136, 2.184129, 7.0], [3.243347, 0.623546, 7.506231], [3.243271, 0.623385, 9.237165], [4.864246, 0.936676, 10.503076], [3.243098, 0.624258, 11.770309], [3.243092, 0.624082, 13.502123], [3.784079, 2.184817, 14.008893], [1.621564, 0.311658, 7.000338], [4.863859, 5.304094, 7.506186], [4.863995, 5.30452, 9.237037], [6.485505, 5.616028, 10.503945], [4.863784, 5.303621, 11.76911], [4.863157, 5.303652, 13.500479], [1.620564, 0.30998, 14.003236], [3.242326, 4.992331, 7.000351], [2.701578, 3.431869, 7.506206], [2.701655, 3.432005, 9.23705], [4.323062, 3.744267, 10.503183], [2.701885, 3.431684, 11.770066], [2.701564, 3.4319, 13.501694], [3.240294, 4.993552, 14.001659], [8.64677, 3.12002, 7.000334], [8.106952, 1.560005, 7.506128], [8.106615, 1.559798, 9.23688], [2.162383, 1.87164, 10.502977], [8.107979, 1.560084, 11.767765], [8.107935, 1.559292, 13.498281], [8.647498, 3.118529, 14.007606], [6.485497, 1.248439, 7.000361], [9.727863, 6.240674, 7.506084], [9.728288, 6.240499, 9.236835], [0.000283, -0.000113, 10.502437], [9.72765, 6.2406, 11.767174], [9.727762, 6.241093, 13.497353], [6.487286, 1.24811, 13.996464], [4.091961, 2.354789, 20.341878], [2.201036, 3.446032, 18.978293], [2.201865, 1.263959, 17.381998], [7.876426, 2.35444, 20.340871], [5.983808, 3.445563, 18.979659], [5.981569, 1.261841, 17.386118], [5.983752, 5.63092, 20.34126], [0.308766, 0.169318, 18.978467], [4.095349, 4.53735, 17.382779], [9.76697, 5.630685, 20.340749], [4.091578, 0.170382, 18.979162], [7.875241, 4.537603, 17.381572]]}}, "run_times": ["r²SCAN+rVV10 relaxation of a free sheet in VASP, on 11×11 k-points (7 atoms): 219 s on 16 vCPUs (AMD EPYC).", "r²SCAN and HSE06 bands of a free sheet in VASP, on 18×18 k-points (7 atoms): 476 s on 16 vCPUs (Intel Xeon).", "r²SCAN bands of a free sheet with spin–orbit coupling in VASP, on 36×36 k-points (7 atoms): 925 s on 16 vCPUs (AMD EPYC).", "r²SCAN+rVV10 relaxation of a free sheet in VASP, on 9×9 k-points (3 atoms): 398 s on 16 vCPUs (AMD EPYC).", "r²SCAN and HSE06 bands of a free sheet in VASP, on 12×12 k-points (3 atoms): 125 s on 16 vCPUs (Intel Xeon).", "r²SCAN bands of a free sheet with spin–orbit coupling in VASP, on 24×24 k-points (3 atoms): 272 s on 16 vCPUs (AMD EPYC).", "r²SCAN+rVV10 search for the stack's spacing in VASP, on 3×3 k-points (61 atoms): 688 s on 16 vCPUs (AMD EPYC).", "r²SCAN+rVV10 relaxation of the stack in VASP, on 3×3 k-points (61 atoms): 1,427 s on 16 vCPUs (AMD EPYC).", "r²SCAN+rVV10 energy and dipole of the stack in VASP, on 3×3 k-points (61 atoms): 620 s on 16 vCPUs (AMD EPYC).", "r²SCAN+rVV10 energy and dipole of the stack's lower sheet in VASP, on 3×3 k-points (49 atoms): 365 s on 16 vCPUs (AMD EPYC).", "r²SCAN+rVV10 energy and dipole of the stack's upper sheet in VASP, on 3×3 k-points (12 atoms): 237 s on 16 vCPUs (AMD EPYC)."]}